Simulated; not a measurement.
{"formula": "LaGdCu2O2Se2", "space_group": "P4mm", "property": "relaxed structure and formation energy", "method": {"name": "r²SCAN", "program": "dft", "known_error": "On compounds other than oxides and halides in our tests, it missed measured formation enthalpies by 0.06 eV per atom and volumes by 1.6% on average. Its competing phases and elements may have used any of our builds. Put on one zero, their energies agreed within 0.13 meV per atom in nine of ten, but about one magnetic run in fifty ended in another state."}, "notes": ["A learned potential took the relaxation's first steps, and DFT finished it. No distortion of lower symmetry was looked for, except any that an order of spins or orbitals brings, so the crystal may be unstable against one.", "The hull is built from a list of measured and predicted phases of these elements, in the same method. Most of those were relaxed by a learned potential and then loosely by DFT, which in a few left the potential's cell as it was.", "In our tests the cohesive energies of 22 transition metals missed by 0.4 eV per atom on average, and a compound carries its elements' errors in proportion.", "A label such as Se1 counts that element's sites, in the structure's order.", "Our list of phases has no other structure of this formula, so none was compared.", "r²SCAN binds monovalent Cu in oxides too weakly against divalent Cu and the metal, by about 0.1 eV for each Cu atom in our test against measurement. So it makes Cu₂O unstable against CuO and Cu, though the real one is stable.", "Its gap is called direct or indirect in the zone of the magnetic cell, which is twice as large as the crystal's primitive cell and folds its bands.", "The gap in r²SCAN is typically 20 to 30% too narrow, by our tests.", "r²SCAN can choose the wrong magnetic order, or give one to a crystal that really has none."], "values": {"formation_energy_eV_per_atom": -2.178, "energy_above_hull_meV_per_atom": 7, "cohesive_energy_eV_per_atom": 5.49, "band_gap_eV": 1.78, "gap_is_direct": true, "least_direct_gap_eV": 1.78, "density_g_per_cm3": 7.31, "volume_Å3_per_atom": 17.42, "magnetic_order": "antiferromagnetic", "kind_of_order_is_decided_in_this_method": true, "net_moment_μB_per_formula_unit": 0.0, "dimensions_of_bonding": 3, "is_polar": true, "nearest_neighbours_Å": {"Gd–O": 2.28, "La–O": 2.37, "Cu–Se": 2.49}, "neighbours": {"La": "4 O at 2.37 Å and 4 Se at 3.28 Å [LaO₄Se₄ square antiprism; 1 more Se at 4.06 Å]", "Gd": "4 O at 2.28 Å and 4 Se at 3.27 Å", "Cu": "4 Se (2 at 2.49 and 2 at 2.51 Å) and 4 Cu at 2.82 Å [CuSe₄ tetrahedron, angles 105 to 111°]", "O": "2 Gd at 2.28 Å and 2 La at 2.37 Å", "Se1": "4 Cu at 2.49 Å and 4 Gd at 3.27 Å", "Se2": "4 Cu at 2.51 Å and 4 La at 3.28 Å"}, "shortest_distances_of_other_pairs_Å": {"La–Gd": 3.7, "Gd–Cu": 3.74, "La–Cu": 3.78, "La–La": 3.98, "Gd–Gd": 3.98}, "lowest_mixture_of_other_formulas": [{"formula": "LaCuOSe", "space_group": "P4/nmm", "share_of_atoms": 0.5, "formation_energy_eV_per_atom": -2.223, "structure_is_from": "the Materials Project"}, {"formula": "GdCuOSe", "space_group": "P4/nmm", "share_of_atoms": 0.5, "formation_energy_eV_per_atom": -2.147, "structure_is_from": "the Materials Project"}], "energy_above_that_mixture_meV_per_atom": 7}, "structure": {"cell": {"a": 3.984, "c": 8.78}, "sites": [["La", "1a", 0, 0, 0], ["Gd", "1b", 0.5, 0.5, 0.2726], ["Cu", "2c", 0.5, 0, 0.6335], ["O", "2c", 0.5, 0, 0.1459], ["Se", "1a", 0, 0, 0.4628], ["Se", "1b", 0.5, 0.5, 0.8076]], "relaxed_in": "r²SCAN", "before_relaxation": {"source": "a calculated one from the Open Quantum Materials Database", "space_group": "P4mm", "cell": {"a": 3.973, "c": 8.782}, "sites": [["La", "1a", 0, 0, 0], ["Gd", "1b", 0.5, 0.5, 0.2723], ["Cu", "2c", 0.5, 0, 0.6349], ["O", "2c", 0.5, 0, 0.1458], ["Se", "1a", 0, 0, 0.461], ["Se", "1b", 0.5, 0.5, 0.8101]]}}, "notes_on_the_results": {"notes": ["Through its 4 O and 4 Se, La shares faces with 4 La, edges with 4 Gd and 4 Cu, and corners with 4 La and 8 Cu. Through its 4 O and 4 Se, Gd shares faces with 4 Gd, edges with 4 La and 4 Cu, and corners with 4 Gd and 8 Cu. Through its 4 Se, Cu shares edges with 2 La, 2 Gd and 4 Cu, and corners with 4 La, 4 Gd and 4 Cu (Cu–Se–Cu 105 to 106°).", "The formation energy is relative to double hcp La, ferromagnetic hcp Gd, fcc Cu, O₂ molecules and trigonal Se."]}, "run_times": {"relaxation_and_ground_state": ["The learned potential PET-OMat, first guess at the structure, which DFT may not use (8 atoms): 11 s on 4 vCPUs (AMD EPYC).", "r²SCAN single point, 11 runs (spin-polarised): from 7 s (8 atoms, 64 k-points, light settings) to 95 s (16 atoms, 150 k-points) on 4 vCPUs, summing to 4.6 min.", "r²SCAN relaxation (8 atoms, 64 k-points, spin-polarised, 6 steps): 13 s on 4 vCPUs (AMD EPYC).", "r²SCAN single point with band energies, 2 runs (16 atoms, 150 k-points, spin-polarised): 31 s (bands at 3 k-points) and 42 s (bands at 43 k-points) on 16 vCPUs (Intel Xeon).", "Together these used 40 vCPU-minutes."]}}